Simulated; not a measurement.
{"formula": "Ta4Nb5Ru", "space_group": "P4/mmm", "property": "orbital make-up of the electronic states", "method": {"name": "r²SCAN, with Löwdin's projections of the states", "program": "our DFT code", "known_error": "In our tests on 61 crystals, our DFT code and VASP agreed within 0.05 eV on a centre and 1 point on a share nine times in ten, but another choice of orbitals often changes a share by 10 to 60% of itself, and typically moves a centre by 0.1 eV, or by 0.3 for an early metal's d and 0.7 for a metal's p."}, "notes": ["Our DFT code projects the states on free atoms' orbitals, made orthogonal by Löwdin's method, and our own script averages over energy, so counts and shares are approximate.", "A shell's centre is the mean energy of the middle 80% of its filled states, over all its element's atoms, and its marks are the means around their 10% and 90% points. Its count includes its share of the bonds, so a formally empty shell has one too.", "Energies are from the Fermi level, and states are counted down to −12 eV, or −17 for Ta 5d and Nb 4d. A shell may have gaps between its marks, so its centre is a mean and needn't be a level. Weight in a distant band can pull a mark far out, and the centre too.", "Densities of states are of both spins, and are converged to about 5%, except beside narrow peaks and in dips. Those at the Fermi level are averaged over about 0.1 eV, so beside a steep edge they take in its tail.", "The rest of the states lies in shells that aren't named, such as most elements' outer s, or in no orbital, as between the atoms. Most metals' empty p shells aren't projected on, so their neighbours' counts and shares take in part of that weight.", "These states are calculated without spin–orbit coupling, which would split Ta 5d."], "values": {"filled_shells": {"Ta 5d": {"electrons_per_atom": 3.9, "centre_eV": -1.72, "lower_mark_eV": -3.6, "upper_mark_eV": -0.3}, "Nb 4d": {"electrons_per_atom": 4.3, "centre_eV": -1.97, "lower_mark_eV": -4.0, "upper_mark_eV": -0.4}, "Ru 4d": {"electrons_per_atom": 7.3, "centre_eV": -2.97, "lower_mark_eV": -4.4, "upper_mark_eV": -1.2}}, "states_at_the_fermi_level_per_eV_per_atom": 1.02, "mean_states_per_eV_per_atom_in_ranges_from_the_fermi_level": {"−1.5 to 0 eV": 1.29, "−0.3 to 0 eV": 1.19, "0 to 0.3 eV": 0.93, "0 to 1.5 eV": 0.77}, "shares_at_the_fermi_level_percent": {"Nb 4d": 44, "Ta 5d": 36, "Ru 4d": 4, "the rest": 15}, "states_at_the_fermi_level_per_eV_per_atom_of_its_element": {"Ta 5d": 0.93, "Nb 4d": 0.91, "Ru 4d": 0.45}}, "structure": {"cell": {"a": 3.258, "c": 16.524}, "sites": [["Ta", "2g", 0, 0, 0.1019], ["Ta", "2g", 0, 0, 0.3039], ["Nb", "1c", 0.5, 0.5, 0], ["Nb", "2h", 0.5, 0.5, 0.2044], ["Nb", "2h", 0.5, 0.5, 0.4057], ["Ru", "1b", 0, 0, 0.5]], "relaxed_in": "r²SCAN", "starting_structure": "a calculated one from the Alexandria database"}, "ground_state": {"method": "r²SCAN", "program": "our DFT code", "energy_above_hull_meV_per_atom": 60, "magnetic_order": "none"}, "notes_on_the_results": {"notes": ["Within 1.5 eV of the Fermi level the density of states, per eV and atom and averaged over about 0.1 eV, is highest (1.46) at the lower end of that range. Within 1.5 eV of the Fermi level it is lowest (0.59) at +0.55 eV."]}, "run_times": {"this_property": ["Our DFT code, r²SCAN single point with density of states (10 atoms, 363 k-points, 1,600-point k-mesh for the density of states): 23 s on 16 vCPUs (AMD EPYC)."]}}